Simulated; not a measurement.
{"title": "On amorphous HfF₄, Si(CH₃)₃(NMe₂) hands one NMe₂ to one Hf atom, and leaves with one of the surface's halogen atoms", "sort": "barrier of a ligand exchange", "process": "A model of a step in thermal atomic layer etching. Materials and reagents are varied systematically, so this pair needn't be a known or workable etch.", "equation": "F* + Si(CH₃)₃(NMe₂) → NMe₂* + SiF(CH₃)₃", "notation": "A star marks what is bound to the surface. Each gas is the one written molecule, though some would condense or form dimers, as those of Al and Ga do strongly. NMe₂ is dimethylamide.", "surface": "amorphous HfF₄. The reacting atom is one of the top Hf atoms, chosen for its low coordination. It starts with 6 F as neighbours, of which 2 F are terminal. Only paths that hand the ligand to that atom were searched.", "series": [{"series": "On fluorides and fluorinated surfaces, Si(CH₃)₃(NMe₂) hands one NMe₂ to a metal atom, and leaves with one of the surface's halogen atoms", "what_changes": "the surface", "here": "amorphous HfF₄"}, {"series": "On surfaces of HfF₄, Si(CH₃)₃(NMe₂) hands one NMe₂ to a metal atom, and leaves with one of the surface's halogen atoms", "what_changes": "the face or the site", "here": "amorphous HfF₄"}, {"series": "On amorphous HfF₄, Si(CH₃)₃L hands one L to one Hf atom, and leaves with one of the surface's halogen atoms", "what_changes": "the ligand L", "here": "NMe₂"}], "method": {"slab": "The slab is the lowest of 16 melts that were quenched within about 25 ps by the learned potential PET-MAD with D3(BJ). Both its sides were relaxed in r²SCAN+rVV10 before its lowest atoms were held. For this record DFT relaxed all but the 41 held atoms of the slab's 105 (Hf₂₁F₈₄), in a periodic cell of 11.80 by 11.80 Å at 90° (1.39 nm²) that is 27.5 Å high.", "dft": "Plane-wave PAW DFT, with a cutoff of 570 eV (around which the plane waves fade out), the Γ point alone, Gaussian smearing of 0.02 eV and a dipole correction. Each gas is one molecule in a box, at the same cutoff. Structures were converged on r²SCAN+rVV10's own forces, to 0.03 eV/Å unless a doubt says otherwise, by our optimiser, in which a learned potential only chooses the next point. Each energy is then a single point with a search for lower electronic states, magnetic ones included. The values in HSE06-D3(BJ), rev-vdW-DF2, RPBE and ωB97M-V are such single points on r²SCAN+rVV10's structures, and not those methods' own minima or saddles. RPBE has no dispersion term, so can put a state that dispersion binds, as it does a large adsorbed molecule, far too high.", "search": "Paths were searched with the potential PET-MAD (PET-MAD-S 1.6, learned from r²SCAN without spin), with D3(BJ) added. From 14 choices of reacting atoms it relaxed 224 poses with the bonds half made, tried to climb from 41 of them to saddles, and drove the bonds from 20 other starts, and found 53 paths, repeats included. The choices were of these sorts: Si goes to a terminal F of the same Hf atom; Si goes to a bridging F of the same Hf atom; Si goes to a bridging F that isn't bonded to that Hf atom; Si goes to a terminal F that isn't bonded to that Hf atom. 5 of the lowest paths were then tried in DFT. The record gives one that runs downhill from the gas if there is one, and otherwise the lowest, preferring those without side reactions. Each saddle has a negative curvature in DFT, and was followed down on both sides. A lower path, or another reaction altogether, may exist. Any barrier between the gas and the path's start wasn't searched for in DFT. Where a path's products lie above its saddle, it was ranked mostly by their energy in the potential. The potential also searched for deeper bound states, from about 30 starts in which the ligand had already passed. In r²SCAN+rVV10, none had a rise to the products over 0.1 eV above the path's largest.", "zero_point_terms": "They are harmonic, from the vibrations of 14 atoms at and around the reacting bonds, with all the others held. None is given for a value whose free molecule isn't wholly among those atoms.", "warnings": "The optimiser's points go through the program's interface for dynamics, which can warn of a trajectory's energy whenever the search jumps to an unrelated structure. A real change of electronic state at a given structure shows against its single point, and is then listed as a doubt."}, "known_errors": ["This sort missed our check against the temperatures at which chlorosilanes begin to exchange Cl for F on fluoride powders, which tests only an order. Over 14 cases, the path's highest point over the free reagent in r²SCAN+rVV10 put 16 of 22 like pairs (73%) in the measured order, where the mark was 75% and chance gives 50%. No other reagent or sort of surface was tested. Si(CH₃)₄, which doesn't react, lay above SiCl₄ on 5 of the 5 fluorides that have both values, where the mark was 5 of 6. No single step's measured barrier was found.", "A search with twice the effort and another seed led DFT to a highest saddle or a product over 0.1 eV lower in 8 of 28 repeated cases (by up to 1.19 eV), and to another sort of outcome in 3. On bare oxides alone, it found a lower one in 4 of 7. A finer k-mesh changed 14 cases' energies by 0.003 eV on average (0.4% of their mean size), and by at most 0.01.", "Molecules and crystals passed our check of the changes between like cases, against measured or tabulated enthalpies, which include the vibrations that these energies lack. r²SCAN+rVV10's mean errors, with their shares of the enthalpies' mean size, were 0.17 eV (5%) for 19 sublimations of halides, 0.10 eV (9%) for 13 gaseous dimers and adducts, 0.31 eV (33%) for 9 gas reactions that each exchange two to four F for Cl (half of it from InF₃ alone) and 0.33 eV (35%) for 4 reactions that form gaseous acetylacetonates. In the first two groups its values mostly lie above the enthalpies. On r²SCAN+rVV10's structures the four shares were 4, 8, 50 and 52% in HSE06-D3(BJ); 11, 10, 39 and 46% in rev-vdW-DF2; 43, 42, 41 and 53% in RPBE; 4, 5, 35 and 24% in ωB97M-V.", "Energies are electronic ones, extrapolated to no smearing, with no zero-point, thermal or entropy terms and no spin–orbit coupling. They hold for this slab and coverage, and the slab's size wasn't varied for this case."], "doubts": ["An amorphous surface has many unlike sites, and this is one site of one small model."], "reacting_bonds": {"site_and_mechanism": "Si goes to a terminal F of the same Hf atom", "bonds_to_form": ["N119–Hf101", "Si106–F29"], "bonds_to_break": ["Si106–N119"], "bonds_free_to_break_or_stay": ["F29–Hf101"]}, "outcome": "One saddle was found on the path. The step's largest rise is from the adsorbed complex to the products apart.", "values": [{"quantity": "barrier", "definition": "The energy of the saddle less that of the adsorbed complex. The path itself starts 0.07 eV above the latter, and no barrier between those two was calculated.", "eV": {"r²SCAN+rVV10": 1.4, "HSE06-D3(BJ)": 1.38, "rev-vdW-DF2": 1.33, "RPBE": 1.39, "ωB97M-V": 1.42}, "agreement": "The slab's 4 methods with dispersion span 0.09 eV, or 6% of r²SCAN+rVV10's value.", "zero_point_term_to_add_eV": {"r²SCAN+rVV10": -0.02}}, {"quantity": "saddle's energy from the gas", "definition": "The energy of the saddle less that of the reactants apart. It's negative where the saddle lies below the gas's level.", "eV": {"r²SCAN+rVV10": -0.32, "HSE06-D3(BJ)": -0.18, "rev-vdW-DF2": -0.04, "RPBE": 1.38, "ωB97M-V": -0.29}, "agreement": "The slab's 4 methods with dispersion agree on the sign, and span 0.28 eV, or 88% of r²SCAN+rVV10's value. RPBE, without dispersion, has the opposite sign to r²SCAN+rVV10."}, {"quantity": "reverse barrier", "definition": "The energy of the saddle less that of the path's end.", "eV": {"r²SCAN+rVV10": 0.74, "HSE06-D3(BJ)": 0.79, "rev-vdW-DF2": 0.74, "RPBE": 0.85, "ωB97M-V": 0.72}, "agreement": "The slab's 4 methods with dispersion span 0.07 eV, or 9% of r²SCAN+rVV10's value.", "zero_point_term_to_add_eV": {"r²SCAN+rVV10": -0.02}}, {"quantity": "largest rise", "definition": "Each method's own largest rise from one state to a later one, between the reactants and the products, among the states that it calculated. In r²SCAN+rVV10 it's from the adsorbed complex to the products apart.", "eV": {"r²SCAN+rVV10": 1.47, "HSE06-D3(BJ)": 1.38, "rev-vdW-DF2": 1.33, "RPBE": 1.39, "ωB97M-V": 1.51}, "agreement": "The slab's 4 methods with dispersion span 0.18 eV, or 12% of r²SCAN+rVV10's value."}, {"quantity": "adsorption energy", "definition": "The energy of the adsorbed complex less that of the reactants apart. It's negative where the gas binds, before it reacts. Only places near the reacting sites were searched.", "eV": {"r²SCAN+rVV10": -1.72, "HSE06-D3(BJ)": -1.56, "rev-vdW-DF2": -1.38, "RPBE": -0.01, "ωB97M-V": -1.71}, "agreement": "The slab's 4 methods with dispersion agree on the sign, and span 0.34 eV, or 20% of r²SCAN+rVV10's value."}, {"quantity": "reaction energy", "definition": "The energy of the products apart less that of the reactants apart. It's negative where the step releases energy. The surface after was relaxed from this path's end, and may not be in its lowest form.", "eV": {"r²SCAN+rVV10": -0.25, "HSE06-D3(BJ)": -0.25, "rev-vdW-DF2": -0.19, "RPBE": 0.04, "ωB97M-V": -0.2}, "agreement": "The slab's 4 methods with dispersion agree on the sign, and span 0.06 eV, or 24% of r²SCAN+rVV10's value. RPBE, without dispersion, has the opposite sign to r²SCAN+rVV10."}, {"quantity": "reaction energy before anything leaves", "definition": "The energy of the path's end less that of the reactants apart.", "eV": {"r²SCAN+rVV10": -1.06, "HSE06-D3(BJ)": -0.97, "rev-vdW-DF2": -0.79, "RPBE": 0.53, "ωB97M-V": -1.01}, "agreement": "The slab's 4 methods with dispersion agree on the sign, and span 0.27 eV, or 25% of r²SCAN+rVV10's value. RPBE, without dispersion, has the opposite sign to r²SCAN+rVV10."}, {"quantity": "desorption energy of what leaves", "definition": "The energy of the products apart less that of the path's end. It includes the surface's relaxation afterwards, and no barrier to it was searched for.", "eV": {"r²SCAN+rVV10": 0.81, "HSE06-D3(BJ)": 0.72, "rev-vdW-DF2": 0.6, "RPBE": -0.49, "ωB97M-V": 0.82}, "agreement": "The slab's 4 methods with dispersion agree on the sign, and span 0.22 eV, or 27% of r²SCAN+rVV10's value. RPBE, without dispersion, has the opposite sign to r²SCAN+rVV10."}, {"quantity": "reaction energy once the surface has settled", "definition": "The same equation's energy, with the surface after in the lowest form that a separate search found for the ligand on that atom. It was relaxed by DFT, at a cutoff of 570 eV throughout, and no path to it was calculated. This record's doubts don't cover that form.", "eV": {"r²SCAN+rVV10": -0.33, "rev-vdW-DF2": -0.25, "RPBE": -0.01, "HSE06-D3(BJ)": -0.3, "ωB97M-V": -0.28}, "agreement": "The slab's 4 methods with dispersion agree on the sign, and span 0.08 eV, or 24% of r²SCAN+rVV10's value."}], "notes": ["No rate is given, since the barrier or the vibrations that were calculated don't support one."], "states": {"about": "All of these are r²SCAN+rVV10's, unless a key names another method. An atom's number is its place in the cell, and a bonded neighbour is any atom within about 1.3 times the sum of the covalent radii, which at a saddle can be a mere contact. Energies count from the surface before the step, with any arriving gas far away. An imaginary wavenumber is from DFT's curvature along a direction that the optimiser's model gave, so its size is a lower limit. A slab's gap and edges are those of the whole thin slab at its k-points, surface states and underside included, so they aren't the material's own. Where a molecule has no bound empty level, its LUMO is a state of its box. The dipole is the whole cell's, and is positive where its positive end is on top.", "in_order": [{"state": "the surface before the step", "is": "a minimum", "lengths_Å": {"F29–Hf101": 1.88}, "bonded_neighbours_Å": {"F29": "Hf101 1.88", "Hf101": "F58 1.88, F29 1.88, F81 2.06, F43 2.08, F40 2.08, F64 2.14"}, "bader_charges_e": {"F29": -0.68, "Hf101": 2.89}, "gap_eV": {"r²SCAN+rVV10": 6.51, "HSE06-D3(BJ)": 8.09}, "band_edges_from_the_vacuum_eV": {"r²SCAN+rVV10": {"highest_filled": -10.42, "lowest_empty": -3.9}, "HSE06-D3(BJ)": {"highest_filled": -11.54, "lowest_empty": -3.45}}, "dipole_e_Å": 0.31}, {"state": "the arriving gas", "is": "a molecule of SiC₅H₁₅N", "lengths_Å": {"Si106–N119": 1.74}, "bonded_neighbours_Å": {"Si106": "N119 1.74, C115 1.87, C111 1.87, C107 1.88", "N119": "C121 1.45, C120 1.45, Si106 1.74"}, "bader_charges_e": {"Si106": 3.02, "N119": -1.51}, "homo_lumo_gap_eV": {"r²SCAN+rVV10": 4.76, "HSE06-D3(BJ)": 5.12}}, {"state": "the adsorbed complex", "is": "a minimum off the path, the lowest that was found with the gas whole, which may lie at another site", "energy_eV": -1.72, "lengths_Å": {"Si106–N119": 1.86, "N119–Hf101": 2.31, "C121–Hf101": 3.04}, "bonded_neighbours_Å": {"Hf101": "F29 1.90, F58 1.92, F43 2.11, F81 2.14, F64 2.16, F40 2.17, N119 2.31", "Si106": "C115 1.85, C111 1.86, C107 1.87, N119 1.86", "N119": "C121 1.49, C120 1.49, Si106 1.86, Hf101 2.31", "C121": "H127 1.09, H125 1.09, H126 1.09, N119 1.49"}, "bader_charges_e": {"Hf101": 2.85, "Si106": 2.97, "N119": -1.46, "C121": 0.3, "sum over the atoms from the gas": 0.2}, "gap_eV": {"r²SCAN+rVV10": 4.8, "HSE06-D3(BJ)": 5.93}, "dipole_e_Å": 1.26}, {"state": "the path's start", "is": "a minimum", "energy_eV": -1.65, "lengths_Å": {"N119–Hf101": 2.32, "Si106–F29": 3.07, "Si106–N119": 1.86, "F29–Hf101": 1.91}}, {"state": "the saddle", "is": "a saddle", "energy_eV": -0.32, "lengths_Å": {"N119–Hf101": 2.13, "Si106–F29": 1.87, "Si106–N119": 2.36, "F29–Hf101": 2.09}, "angles_deg": {"Si106–N119–Hf101": 91, "F29–Hf101–N119": 71, "N119–Si106–F29": 70, "Hf101–F29–Si106": 109}, "imaginary_wavenumber_per_cm": 164, "bonded_neighbours_Å": {"F29": "Si106 1.87, Hf101 2.09", "Hf101": "F58 1.91, F64 2.08, F29 2.09, F43 2.11, F81 2.14, F40 2.22, N119 2.13", "Si106": "C115 1.86, C107 1.87, C111 1.88, F29 1.87, N119 2.36", "N119": "C121 1.48, C120 1.48, Hf101 2.13, Si106 2.36"}, "bader_charges_e": {"F29": -0.83, "Hf101": 2.83, "Si106": 2.94, "N119": -1.29}, "gap_eV": {"r²SCAN+rVV10": 3.29, "HSE06-D3(BJ)": 4.37}, "dipole_e_Å": 1.07}, {"state": "the path's end", "is": "a minimum", "energy_eV": -1.06, "lengths_Å": {"N119–Hf101": 2.01, "Si106–F29": 1.72, "Si106–N119": 3.88, "F29–Hf101": 2.17}, "bonded_neighbours_Å": {"F29": "Si106 1.72, Hf101 2.17", "Hf101": "F58 1.91, F64 2.07, F29 2.17, F43 2.17, F40 2.26, F81 2.30, N119 2.01", "Si106": "F29 1.72, C111 1.84, C115 1.84, C107 1.84", "N119": "C120 1.46, C121 1.46, Hf101 2.01"}, "bader_charges_e": {"F29": -0.86, "Hf101": 2.76, "Si106": 3.02, "N119": -1.24}, "gap_eV": {"r²SCAN+rVV10": 3.05, "HSE06-D3(BJ)": 4.09}, "dipole_e_Å": 1.35}, {"state": "the surface after the step", "is": "a minimum", "lengths_Å": {"N119–Hf101": 1.98}, "bonded_neighbours_Å": {"Hf101": "F58 1.89, F81 2.08, F43 2.09, F40 2.11, F64 2.22, N119 1.98", "N119": "C120 1.45, C121 1.47, Hf101 1.98"}, "bader_charges_e": {"Hf101": 2.75, "N119": -1.27}, "gap_eV": {"r²SCAN+rVV10": 3.04, "HSE06-D3(BJ)": 4.14}, "band_edges_from_the_vacuum_eV": {"r²SCAN+rVV10": {"highest_filled": -6.4, "lowest_empty": -3.35}, "HSE06-D3(BJ)": {"highest_filled": -7.04, "lowest_empty": -2.9}}, "dipole_e_Å": 0.72}, {"state": "the leaving gas", "is": "a molecule of SiC₃H₉F", "lengths_Å": {"Si106–F29": 1.61}, "bonded_neighbours_Å": {"F29": "Si106 1.61", "Si106": "F29 1.61, C115 1.86, C111 1.86, C107 1.86"}, "bader_charges_e": {"F29": -0.88, "Si106": 3.06}, "homo_lumo_gap_eV": {"r²SCAN+rVV10": 7.3, "HSE06-D3(BJ)": 7.62}}]}, "structures": {"about": "Positions in Å of the reacting groups and the atoms that hold them, with the vacuum along +z. The minima and saddles are r²SCAN+rVV10's. The slab is periodic in its plane, so two bonded atoms may be printed a cell apart.", "the path's start": "F29 11.48 6.20 16.24; F40 10.07 8.54 15.54; F43 10.92 7.17 13.69; F58 8.52 4.98 15.38; F64 8.48 7.16 13.83; F81 10.68 4.80 14.17; Hf101 9.82 6.39 15.31; Si106 9.69 5.35 18.58; C107 8.42 5.07 19.92; H108 8.86 4.39 20.66; H109 8.14 5.98 20.44; H110 7.51 4.60 19.54; C111 11.27 5.97 19.34; H112 11.11 6.80 20.03; H113 11.71 5.15 19.91; H114 12.00 6.28 18.58; C115 9.98 3.77 17.65; H116 9.08 3.36 17.20; H117 10.75 3.85 16.89; H118 10.34 3.04 18.39; N119 9.00 6.67 17.47; C120 9.32 7.99 18.08; C121 7.51 6.57 17.39; H122 10.38 8.20 18.02; H123 9.00 8.01 19.13; H124 8.76 8.77 17.56; H125 7.20 5.56 17.14; H126 7.06 6.87 18.34; H127 7.13 7.25 16.62", "the saddle": "F29 11.40 6.13 16.39; F40 10.10 8.51 15.51; F43 10.97 7.12 13.73; F58 8.38 4.97 15.05; F64 8.49 7.27 13.79; F81 10.74 4.76 14.24; Hf101 9.69 6.35 15.22; Si106 10.96 5.12 17.90; C107 10.43 5.43 19.67; H108 10.85 4.60 20.23; H109 10.87 6.34 20.08; H110 9.35 5.46 19.85; C111 12.81 4.92 18.15; H112 13.28 5.87 18.46; H113 13.00 4.20 18.95; H114 13.33 4.58 17.25; C115 10.31 3.54 17.19; H116 9.23 3.50 17.01; H117 10.83 3.26 16.28; H118 10.53 2.76 17.93; N119 9.13 6.46 17.26; C120 9.35 7.73 17.99; C121 7.80 5.95 17.63; H122 10.37 8.09 17.88; H123 9.15 7.58 19.05; H124 8.67 8.51 17.63; H125 7.64 4.95 17.23; H126 7.69 5.92 18.72; H127 7.00 6.60 17.24", "the path's end": "F29 11.27 5.78 16.56; F40 10.25 8.57 15.62; F43 11.06 7.13 13.89; F58 8.48 4.89 15.22; F64 8.53 7.20 13.75; F81 10.72 4.78 14.18; Hf101 9.60 6.42 15.33; Si106 11.56 4.53 17.69; C107 10.35 4.84 19.05; H108 10.51 4.11 19.84; H109 10.48 5.84 19.48; H110 9.32 4.75 18.70; C111 13.31 4.80 18.20; H112 13.44 5.78 18.67; H113 13.59 4.04 18.93; H114 14.00 4.72 17.36; C115 11.20 2.98 16.76; H116 10.16 2.94 16.44; H117 11.83 2.87 15.88; H118 11.38 2.11 17.41; N119 8.60 6.94 17.00; C120 8.97 7.98 17.96; C121 7.34 6.34 17.43; H122 10.00 8.30 17.84; H123 8.85 7.59 18.98; H124 8.32 8.85 17.86; H125 7.02 5.55 16.76; H126 7.43 5.93 18.44; H127 6.55 7.10 17.46"}, "run_times": ["search for a molecule's low forms with the learned potential OrbMol-v2, 2 runs (14 to 22 atoms): 22 to 108 s each on 8 vCPUs (AMD EPYC).", "search for the step's paths with the learned potential PET-MAD and D3(BJ) (127 atoms): 4,585 s on 16 vCPUs (Intel Xeon).", "r²SCAN+rVV10 relaxation, with the learned potential PET-MAD choosing the steps, 11 runs (105 to 127 atoms): 44 to 403 s each on 16 vCPUs (AMD EPYC, Intel Xeon).", "r²SCAN+rVV10 single point, with a search for lower electronic states, 14 runs (105 to 127 atoms): 84 to 396 s each on 16 vCPUs (AMD EPYC, Intel Xeon).", "r²SCAN+rVV10 relaxation of a molecule in the DFT code, with the learned potential PET-MAD choosing the steps, 3 runs (14 to 22 atoms): 24 to 84 s each on 8 vCPUs (AMD EPYC, Intel Xeon).", "r²SCAN+rVV10 single point of a molecule in the DFT code, with a search for lower electronic states, 5 runs (14 to 22 atoms): 27 to 99 s each on 8 vCPUs (AMD EPYC, Intel Xeon).", "r²SCAN+rVV10 search for saddles and their ends in the DFT code, with the learned potential PET-MAD choosing the steps (127 atoms): 1,483 s on 16 vCPUs (AMD EPYC).", "rev-vdW-DF2 single point of a molecule in the DFT code, with a search for lower electronic states, 4 runs (14 to 22 atoms): 25 to 68 s each on 8 vCPUs (AMD EPYC).", "RPBE single point of a molecule in the DFT code, with a search for lower electronic states, 4 runs (14 to 22 atoms): 15 to 38 s each on 8 vCPUs (AMD EPYC).", "HSE06-D3(BJ) single point of a molecule in the DFT code, with a search for lower electronic states, 2 runs (22 atoms): 17 to 21 s each on one H200.", "ωB97M-V single point of a molecule in the DFT code, with a search for lower electronic states, 3 runs (14 to 22 atoms): 18 to 19 s each on one H200.", "HSE06-D3(BJ) single point of a molecule in the DFT code, with a search for lower electronic states, 2 runs (14 atoms): 36 to 38 s each on 8 vCPUs (AMD EPYC).", "ωB97M-V single point of a molecule in the DFT code, with a search for lower electronic states (14 atoms): 81 s on 8 vCPUs (AMD EPYC).", "rev-vdW-DF2 single point, with a search for lower electronic states, 3 runs (105 to 113 atoms): 50 to 117 s each on 16 vCPUs (AMD EPYC, AMD EPYC 9755).", "RPBE single point, with a search for lower electronic states, 3 runs (105 to 113 atoms): 32 to 172 s each on 16 vCPUs (AMD EPYC, Intel Xeon).", "HSE06-D3(BJ) single point, with a search for lower electronic states, 2 runs (105 atoms): 20 to 21 s each on one H200.", "ωB97M-V single point, with a search for lower electronic states, 2 runs (105 atoms): 39 to 47 s each on one H200.", "rev-vdW-DF2 single points on 4 structures in the DFT code, with a search for lower electronic states (127 atoms): 763 s on 16 vCPUs (Intel Xeon).", "RPBE single points on 4 structures in the DFT code, with a search for lower electronic states (127 atoms): 218 s on 16 vCPUs (AMD EPYC).", "HSE06-D3(BJ) single points on 4 structures in the DFT code, with a search for lower electronic states (127 atoms): 83 s on one H100.", "ωB97M-V single points on 4 structures in the DFT code, with a search for lower electronic states (127 atoms): 195 s on one H100.", "r²SCAN+rVV10 force constants by finite differences in the DFT code, 5 runs (105 to 127 atoms): 620 to 1,122 s each on 16 vCPUs (AMD EPYC).", "r²SCAN+rVV10 force constants by finite differences in the DFT code, 2 runs (14 to 22 atoms): 152 to 302 s each on 8 vCPUs (AMD EPYC).", "search for bound states with the learned potential PET-MAD and D3(BJ) (127 atoms): 497 s on 16 vCPUs (Intel Xeon).", "search for low forms with the learned potential PET-MAD and D3(BJ) (113 atoms): 999 s on 16 vCPUs (Intel Xeon).", "HSE06-D3(BJ) single point, with a search for lower electronic states (113 atoms): 23 s on one H100.", "ωB97M-V single point, with a search for lower electronic states (113 atoms): 62 s on one H100.", "r²SCAN+rVV10 relaxation of a molecule in the DFT code, with the learned potential OrbMol-v2 choosing the steps, 2 runs (14 to 22 atoms): 19 to 61 s each on 16 vCPUs (AMD EPYC).", "a run of the DFT code that needed more memory (14 atoms): 55 s on 8 vCPUs (AMD EPYC)."]}